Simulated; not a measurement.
{"formula": "Y3IrGa5", "space_group": "P-62m", "property": "electric field gradients and quadrupole couplings", "method": {"name": "r²SCAN", "program": "dft", "known_error": "These runs use's own PAW data, which differ from the ground state's."}, "notes": ["The gradients are for atoms at rest. Vzz is the tensor's principal value of largest size. A coupling is the size of eQVzz/h, for the isotope's tabulated quadrupole moment Q (Stone, IAEA, INDC(NDS)-0833, 2021). A site's number counts its element's sites in the structure's order.", "Spin–orbit coupling is left out, which can move the gradients at and beside Ir. In our tests it moved some heavy elements' by next to nothing, and Bi's in Bi₂Se₃ by over half."], "caution": "Some of these results are doubtful; see the notes after them.", "structure": {"cell": {"a": 6.921, "c": 4.271}, "sites": [["Y", "3f", 0.4132, 0, 0], ["Ir", "1a", 0, 0, 0], ["Ga", "2d", "1/3", "2/3", 0.5], ["Ga", "3g", 0.766, 0, 0.5]], "relaxed_in": "r²SCAN", "starting_structure": "a guess, made by putting other elements into another crystal's structure, and relaxing or resizing it with learned potentials"}, "values": {"sites": {"Y": {"Vzz_1e21_V_per_m2": -3.55, "asymmetry": 0.8}, "Ir": {"Vzz_1e21_V_per_m2": -4.91, "asymmetry": 0.0, "Vzz_axis": "along c", "isotope": "191Ir", "quadrupole_coupling_size_MHz": 96.9, "highest_NQR_line_MHz": 48.5}, "Ga1": {"Vzz_1e21_V_per_m2": -8.73, "asymmetry": 0.0, "isotope": "69Ga", "quadrupole_coupling_size_MHz": 36.1, "highest_NQR_line_MHz": 18.1}, "Ga2": {"Vzz_1e21_V_per_m2": -7.98, "asymmetry": 0.17, "isotope": "69Ga", "quadrupole_coupling_size_MHz": 33.0, "highest_NQR_line_MHz": 16.6}}}, "ground_state": {"method": "r²SCAN", "program": "dft", "energy_above_hull_meV_per_atom": 0, "magnetic_order": "none"}, "notes_on_the_results": {"notes": ["By Löwdin's projections in the DFT code, Ir's d orbitals hold 8.06 electrons, and dxy + dx²−y² − (dxz + dyz)/2 − dz² is +0.15, with z along the axis of Vzz. These counts move charge from anions to cations, so they compare only between sites with like neighbours, and to about 0.03 electron. A positive imbalance makes Vzz more positive, but uneven p orbitals, which aren't counted, often outweigh it.", "The gradient at Ir is less sure than the known error says.", "At Y, Ga1 and Ga2, a coarser mesh of k-points may change the gradient by up to a quarter, or by 0.04 × 10²¹ V/m² where it is small."]}, "run_times": {"this_property": ["r²SCAN single point with electric field gradients (9 atoms, 2,736 k-points): 70 s on 4 vCPUs (Intel Xeon).", "r²SCAN single point with electric field gradients on a coarser k-mesh as a check (9 atoms, 1,215 k-points): 33 s on 4 vCPUs (Intel Xeon).", "r²SCAN single point (9 atoms, 588 k-points): 35 s on 4 vCPUs (Intel Xeon).", "Together these used 9.2 vCPU-minutes."]}}